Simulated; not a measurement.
{"formula": "C16H12Br2CuN4", "space_group": "P-1", "property": "band gap", "method": {"name": "HSE06, without phonons or spin–orbit coupling", "program": "dft", "known_error": "In our tests on 44 magnetic insulators of 3d metals, HSE06 missed the measured gap, mostly an edge of absorption, by 0.7 eV on average, and was usually too wide."}, "notes": ["Excitations within a partly filled d shell can absorb light far below this gap.", "Coordinates of k are in the reciprocal axes of the conventional cell.", "The remaining notes are on the crystal's structure and ground state.", "r²SCAN binds monovalent Cu in halides too weakly against divalent Cu and the metal, by 0.3 to 0.5 eV for each Cu atom in our tests against measurement. So it makes the real CuCl, CuBr and CuI unstable, and halides with less Cu too stable.", "r²SCAN+rVV10 can choose the wrong magnetic order, or give one to a crystal that really has none."], "values": {"band_gap_eV": 2.8, "gap_type": "direct", "valence_top_at": "zone-boundary point k = (0.5, 0, 0)", "conduction_bottom_at": "zone-boundary point k = (0.5, 0, 0)", "least_direct_gap_eV": 2.8, "sizes_of_the_largest_moments_within_atomic_spheres_μB": {"Cu": 0.72}}, "structure": {"cell": {"a": 7.906, "b": 9.053, "c": 10.665, "alpha": 91.64, "beta": 94.15, "gamma": 96.57}, "sites": [["Cu", "2i", 0.2135, 0.2175, 0.2688], ["C", "2i", 0.0318, 0.7768, 0.1511], ["C", "2i", 0.0489, 0.9309, 0.1769], ["C", "2i", 0.1684, 0.76, 0.8512], ["C", "2i", 0.1717, 0.5978, 0.8328], ["C", "2i", 0.1715, 0.7022, 0.1811], ["C", "2i", 0.2326, 0.9991, 0.9112], ["C", "2i", 0.2495, 0.9484, 0.5788], ["C", "2i", 0.2685, 0.8005, 0.557], ["C", "2i", 0.2964, 0.8646, 0.913], ["C", "2i", 0.3253, 0.9317, 0.262], ["C", "2i", 0.3257, 0.7791, 0.2369], ["C", "2i", 0.3826, 0.1989, 0.6698], ["C", "2i", 0.3848, 0.0438, 0.6405], ["C", "2i", 0.4226, 0.7464, 0.596], ["C", "2i", 0.4669, 0.0215, 0.3237], ["C", "2i", 0.4788, 0.7156, 0.2717], ["N", "2i", 0.0337, 0.8272, 0.8131], ["N", "2i", 0.0742, 0.9743, 0.8504], ["N", "2i", 0.1901, 0.0034, 0.2316], ["N", "2i", 0.4478, 0.1667, 0.3454], ["H", "2i", 0.0862, 0.2799, 0.8942], ["H", "2i", 0.0992, 0.5558, 0.7456], ["H", "2i", 0.1153, 0.5407, 0.9116], ["H", "2i", 0.1313, 0.9922, 0.5493], ["H", "2i", 0.1656, 0.5834, 0.1617], ["H", "2i", 0.1657, 0.7234, 0.5116], ["H", "2i", 0.2829, 0.1093, 0.9486], ["H", "2i", 0.2687, 0.2493, 0.6409], ["H", "2i", 0.3035, 0.5726, 0.8344], ["H", "2i", 0.4195, 0.8398, 0.9516], ["H", "2i", 0.4411, 0.631, 0.5783], ["H", "2i", 0.4813, 0.5979, 0.251], ["Br", "2i", 0.1786, 0.4056, 0.4235], ["Br", "2i", 0.3339, 0.3518, 0.0831]], "relaxed_in": "r²SCAN+rVV10", "starting_structure": "a measured one from the Crystallography Open Database"}, "ground_state": {"method": "r²SCAN+rVV10", "program": "dft", "energy_above_hull_meV_per_atom": 227, "band_gap_eV": 1.08, "magnetic_order": "antiferromagnetic"}, "notes_on_the_results": {"notes": ["The remaining notes are on the crystal's structure and ground state.", "Its volume ends 5% smaller than in the measured structure from which it began. The calculation leaves out thermal and zero-point expansion.", "The spins lie 7.2 Å or more apart and hardly couple, so they would be paramagnetic at all but the lowest temperatures."]}, "run_times": {"this_property": ["HSE06 single point with band energies (70 atoms, 12 k-points, bands at 6 k-points, spin-polarised): 4.9 min on 32 vCPUs (Intel Xeon)."]}}